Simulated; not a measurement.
{"material": "amorphous Co₆₅B₁₉Nb₁₆", "nominal_atomic_percent": {"B": 19.0, "Co": 65.0, "Nb": 16.0}, "how_its_cells_were_made": "The learned potential PET-OMat-S 1.0 cooled 4 melts of about 100 atoms (starting temperature 3100 to 3400 K) at 84 to 93 K/ps, with its pressure corrected to DFT's, to 45% of their starting temperature, and then to 300 K in a few ps. VASP, in r²SCAN at one k-point, with collinear spin from a ferromagnetic start, then relaxed each glass's atoms and volume at 0 K. So fast a quench leaves more disorder than a real glass has, and the composition may really crystallise or unmix.", "cell": "Number 3 of 4. One cell's values scatter about the glass's.", "atoms_in_the_cell": {"B": 19, "Co": 65, "Nb": 16}, "structure": {"method": "A learned potential's quench, relaxed in r²SCAN by VASP.", "cubic_cell_side_angstrom": 10.269, "positions_angstrom": {"B": [[8.8, 0.6, 4.58], [8.58, 7.49, 5.54], [4.34, 3.43, 0.31], [5.4, 8.81, 3.32], [1.58, 7.15, 8.9], [4.14, 6.84, 7.0], [5.76, 9.64, 8.07], [3.64, 4.44, 9.22], [2.6, 4.24, 2.68], [5.6, 1.62, 5.17], [0.02, 1.66, 4.2], [9.03, 8.85, 8.36], [1.74, 8.74, 9.72], [3.12, 0.61, 0.99], [1.59, 8.99, 6.28], [7.94, 4.36, 4.61], [9.46, 8.99, 1.61], [6.74, 3.81, 8.75], [9.67, 6.73, 3.99]], "Co": [[5.34, 6.8, 3.64], [9.64, 3.39, 4.91], [9.89, 0.46, 2.61], [7.8, 0.1, 1.18], [9.17, 7.06, 2.05], [0.37, 4.17, 6.97], [2.65, 2.73, 9.78], [5.08, 5.16, 7.76], [10.0, 3.4, 0.77], [5.48, 7.5, 8.63], [7.65, 6.36, 3.8], [7.37, 8.18, 7.4], [5.19, 8.69, 6.37], [4.84, 0.93, 6.93], [2.07, 0.45, 9.39], [7.09, 5.99, 1.55], [9.01, 8.79, 3.83], [0.67, 8.64, 8.0], [7.4, 2.33, 5.06], [7.09, 0.22, 3.5], [6.85, 8.5, 4.8], [9.23, 5.6, 5.5], [0.98, 3.05, 2.97], [4.0, 5.45, 5.41], [7.64, 4.01, 0.62], [4.83, 2.94, 8.62], [9.09, 9.35, 6.38], [2.02, 6.58, 6.97], [7.65, 0.03, 8.66], [5.65, 2.08, 3.2], [4.73, 10.26, 4.47], [3.5, 8.65, 2.6], [5.95, 9.48, 10.14], [3.48, 2.49, 1.9], [6.03, 4.32, 4.45], [7.78, 4.13, 6.75], [1.47, 9.56, 1.26], [7.06, 8.32, 2.29], [5.34, 3.33, 6.38], [4.4, 0.72, 9.27], [2.86, 0.26, 5.81], [0.41, 7.63, 5.49], [2.83, 1.95, 7.51], [8.97, 3.98, 8.74], [3.13, 6.13, 2.99], [2.33, 7.18, 0.82], [6.97, 0.19, 6.15], [0.52, 2.35, 8.82], [1.23, 1.72, 1.03], [3.62, 9.08, 0.17], [6.91, 2.06, 7.81], [0.96, 5.41, 1.86], [9.23, 5.58, 0.27], [5.0, 0.11, 1.9], [3.48, 6.42, 9.07], [0.52, 10.14, 4.95], [3.17, 4.92, 0.86], [1.03, 0.51, 7.28], [7.29, 5.8, 8.77], [1.4, 2.31, 5.58], [5.51, 4.96, 10.07], [0.14, 7.63, 0.04], [2.85, 4.26, 7.24], [8.43, 2.0, 9.79], [9.25, 4.8, 2.89]], "Nb": [[8.29, 2.47, 2.7], [5.19, 4.42, 2.32], [4.93, 7.19, 1.07], [2.31, 0.62, 3.31], [9.25, 1.74, 6.79], [9.9, 0.05, 9.96], [3.57, 2.94, 4.59], [6.09, 1.98, 0.49], [1.4, 5.22, 4.68], [3.3, 8.9, 7.91], [1.23, 4.95, 9.43], [1.1, 7.91, 2.98], [7.88, 7.93, 10.14], [9.5, 6.53, 7.76], [3.24, 7.88, 4.99], [6.5, 6.27, 6.11]]}}, "density": {"method": "The volume that VASP's r²SCAN gave after the learned potential's quench.", "known_error": "Against 31 measured amorphous metals it was 3% high on average, and its root-mean-square error in a change was 9%.", "g_per_cm3": 8.47}}